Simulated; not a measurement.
{"formula": "LaIrGeSi2", "space_group": "I4mm", "property": "relaxed structure and formation energy", "method": {"name": "r²SCAN", "program": "dft", "known_error": "On alloys and other crystals with few anions or none in our tests, it missed measured formation enthalpies by 0.05 eV per atom and volumes by 1.5% on average. Its competing phases and elements may have used one too. Put on one zero, their energies agreed within 0.13 meV per atom in nine of ten, but about one magnetic run in fifty ended in another state."}, "notes": ["A learned potential took the relaxation's first steps, and DFT finished it. No distortion of lower symmetry was looked for, except any that an order of spins or orbitals brings, so the crystal may be unstable against one.", "The values with spin–orbit coupling rest on a further run, with no atom moved. All the others leave it out.", "The hull is built from a list of measured and predicted phases of these elements, in the same method. Most of those were relaxed by a learned potential and then loosely by DFT, which in a few left the potential's cell as it was.", "In our tests the cohesive energies of 22 transition metals missed by 0.4 eV per atom on average, and a compound carries its elements' errors in proportion.", "The states at the Fermi level are averaged over about 0.1 eV.", "The formation energy is relative to double hcp La, fcc Ir, diamond Ge and diamond Si.", "Our list of phases has no other structure of this formula, so none was compared."], "structure": {"cell": {"a": 4.326, "c": 10.031}, "sites": [["La", "2a", 0, 0, 0], ["Ir", "2a", 0, 0, 0.3363], ["Ge", "2a", 0, 0, 0.5823], ["Si", "4b", 0, 0.5, 0.2375]], "relaxed_in": "r²SCAN", "before_relaxation": {"source": "a calculated one from the Open Quantum Materials Database", "space_group": "I4mm", "cell": {"a": 4.34, "c": 10.055}, "sites": [["La", "2a", 0, 0, 0], ["Ir", "2a", 0, 0, 0.3371], ["Ge", "2a", 0, 0, 0.5831], ["Si", "4b", 0, 0.5, 0.2376]]}}, "values": {"formation_energy_eV_per_atom": -0.862, "energy_above_hull_meV_per_atom": 0, "cohesive_energy_eV_per_atom": 5.72, "band_gap_eV": 0.0, "states_at_fermi_level_per_eV_per_atom": 0.28, "unenhanced_sommerfeld_coefficient_mJ_per_K2_per_mol_of_atoms": 0.67, "density_g_per_cm3": 8.14, "volume_Å3_per_atom": 18.77, "magnetic_order": "none", "formation_energy_with_spin_orbit_eV_per_atom": -0.859, "band_gap_with_spin_orbit_eV": 0.0, "states_at_fermi_level_with_spin_orbit_per_eV_per_atom": 0.27, "dimensions_of_bonding": 3, "is_polar": true, "nearest_neighbours_Å": {"Ir–Si": 2.38, "Ir–Ge": 2.47, "La–Ge": 3.17}, "neighbours": {"La": "4 Ge at 3.17 Å, 8 Si (4 at 3.22 and 4 at 3.41 Å) and 5 Ir (1 at 3.37 and 4 at 3.47 Å)", "Ir": "4 Si at 2.38 Å, 1 Ge at 2.47 Å and 5 La (1 at 3.37 and 4 at 3.47 Å)", "Ge": "1 Ir at 2.47 Å, 4 Si at 2.67 Å and 4 La at 3.17 Å", "Si": "2 Ir at 2.38 Å (131° apart), 2 Ge at 2.67 Å, 4 Si at 3.06 Å and 4 La (2 at 3.22 and 2 at 3.41 Å)"}, "lowest_mixture_of_other_formulas": [{"formula": "LaIrSi3", "space_group": "I4mm", "share_of_atoms": 0.667, "formation_energy_eV_per_atom": -0.893, "structure_is_from": "the Materials Project"}, {"formula": "LaIrGe3", "space_group": "I4mm", "share_of_atoms": 0.333, "formation_energy_eV_per_atom": -0.774, "structure_is_from": "the Materials Project"}], "energy_above_that_mixture_meV_per_atom": -8}, "notes_on_the_results": {"notes": ["The relaxed crystal is itself among the listed phases, one from OQMD.", "No lower state came from starting with parallel or opposed spins.", "Its electrons could fill whole bands, but these overlap the next by at least 1.70 eV."]}, "run_times": {"relaxation_and_ground_state": ["The learned potential PET-MAD, first guess at the structure, which DFT may not use (5 atoms): 10 s on 4 vCPUs (Intel Xeon).", "r²SCAN single point, 11 runs: from 7 s (5 atoms, 432 k-points, light settings) to 37 s (10 atoms, 216 k-points, spin-polarised, light settings) on 4 vCPUs (AMD EPYC), summing to 2.6 min.", "r²SCAN single point (10 atoms, 256 k-points, spin-polarised, light settings): 12 s on 16 vCPUs (AMD EPYC).", "r²SCAN relaxation (5 atoms, 400 k-points, 5 steps): 16 s on 4 vCPUs (AMD EPYC).", "r²SCAN single point with band energies (5 atoms, 512 k-points, bands at 199 k-points): 20 s on 4 vCPUs (AMD EPYC).", "r²SCAN single point with density of states (5 atoms, 243 k-points, 1,944-point k-mesh for the density of states): 20 s on 4 vCPUs (AMD EPYC).", "r²SCAN+SOC single point with density of states (5 atoms, 243 k-points, 1,944-point k-mesh for the density of states): 17 s on 16 vCPUs (AMD EPYC).", "Together these used 23 vCPU-minutes."]}}